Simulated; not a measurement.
{"formula": "Zr7In3", "space_group": "C2/m", "property": "optical response and colour of a metal", "method": {"name": "r²SCAN", "program": "dft", "known_error": "In our tests on 21 metals, its reflectance near 633 nm missed the measured one by 4 percentage points in the median, but by 19 to 28 in copper, TiN and AuAl₂, and in an earlier test by 38 in VN."}, "notes": ["The spectrum is that of independent particles, without local fields or spin–orbit coupling. The free electrons' damping isn't calculated, but taken as 0.1 eV. The transitions between bands are smeared by 0.1 eV, and their lifetimes, which would smooth peaks and dips, are left out.", "A reflectance is a flat surface's at normal incidence, and the colour is that of its mirror reflection in daylight. They and ε are means over polarisations. The film is free-standing and has that mean ε, and the sunlight is AM1.5G. The sphere is far smaller than the wavelength, and a value for a range is a mean over photon energy.", "The lowest plasmon is taken as the first energy at which ε₁ rises through zero with an ε₂ under 2, or under 5 if that zero is sharp. The strongest peak of energy loss can lie far higher. Over 8 eV ε₁ often grazes zero, so the plasmon can be many eV wide, and another zero could have counted. Its energy hasn't been tested against measurement."], "values": {"unscreened_plasma_energy_of_free_electrons_eV": 2.61, "least_unscreened_plasma_energy_over_polarisations_eV": 2.24, "polarisation_of_plasmon_and_onset": "in the direction in which the crystal conducts best", "lowest_plasmon_eV": 15.46, "interband_onset_eV": null, "reflectance_percent": {"450 nm": 51, "550 nm": 56, "633 nm": 56, "650 nm": 56}, "permittivity_at_633_nm": {"ε1": -1.4, "ε2": 21}, "interband_ε2": {"0.5 eV": 91, "0.75 eV": 57, "1 eV": 40, "1.25 eV": 31, "1.5 eV": 29, "2 eV": 21, "3 eV": 14, "5 eV": 7.4}, "plasmonic_quality_−ε1/ε2_at_633_nm": 0.07, "colour_CIELAB": {"L*": 79, "a*": 0, "b*": 4, "C*": 4}, "sunlight_absorbed_by_an_opaque_piece_percent": 40, "daylight_through_a_10_nm_film_percent": 23, "width_of_hyperbolic_range_eV": 0.0, "absorption_of_a_small_sphere_in_water_um2_per_um3": {"400 to 700 nm": 15, "700 to 1350 nm": 4.8}, "mean_interband_ε2_from_800_to_2500_nm": 45}, "structure": {"cell": {"a": 16.196, "b": 4.475, "c": 6.328, "beta": 102.89}, "sites": [["Zr", "2a", 0, 0, 0], ["Zr", "4i", 0.2025, 0, 0.6012], ["Zr", "4i", 0.3952, 0, 0.2001], ["Zr", "4i", 0.4075, 0, 0.6979], ["In", "2c", 0, 0, 0.5], ["In", "4i", 0.1959, 0, 0.1077]], "relaxed_in": "r²SCAN", "starting_structure": "a calculated one from the Alexandria database"}, "ground_state": {"method": "r²SCAN", "program": "dft", "energy_above_hull_meV_per_atom": 42, "magnetic_order": "none"}, "notes_on_the_results": {"notes": ["The free electrons' plasma energy is 2.61 eV (2.8 along b, 2.7 at 26° from a and 2.2 at 39° from c). The plasmon is given for light polarised in the direction in which the crystal conducts best. That polarisation's ε₁ first rises through zero at 2.56 eV, but with an ε₂ of 15 that is too damped to count as a plasmon. The lowest zero that is sharp, or has little loss, is the plasmon at 15.46 eV.", "Up to 8 eV, the mean ε₂ of the transitions between bands has a local peak of 8.6 at 6.5 eV. For light polarised in the direction in which the crystal conducts best, the ε₂ of the transitions between bands is already over 1 at 0.3 eV, the lowest energy that is looked at, so no onset is given. A clear window, in which it stays under 1 just above the plasmon, is looked for only where the plasmon lies under 5 eV.", "At 633 nm, depending on the polarisation, the reflectance runs from 54 to 57%, a contrast of 3 points.", "The absorption of a small sphere of it in water has no strong, clear peak between 0.5 and 5 eV, but rises to 70 μm² per μm³ by 5 eV. The sphere's plasmon needs ε₁ near −3.5 and a small ε₂.", "From 5.86 eV to 6.14 eV, ε₁ is negative for one polarisation and positive for another, and that is the widest of several such stretches. But to count as hyperbolic it has to be larger in size than ε₂ in both, and no such range is 0.05 eV wide. Within that stretch it comes nearest at 6.00 eV, where ε is −0.78 + 8.0i along b and 0.43 + 7.5i at 14° from a."]}, "run_times": {"this_property": ["r²SCAN single point with independent-particle optics (10 atoms, 280 k-points, 140-point k-mesh for the optics, 162 bands, k·p interpolation between the k-points): 36 s on 16 vCPUs (AMD EPYC)."]}}